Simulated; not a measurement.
{"film": "fluorosilicate glass (SiOF) with 7% F", "guest": "Mn", "charge": "0", "method": "Plane-wave PAW DFT in our DFT code, at Γ, in fixed periodic cells with one added atom of the guest. Many starts were proposed by a learned potential, and r²SCAN found every structure here, with a cutoff of 330 eV, coarse grids and a held total spin. Energies are single points at those structures, with a free spin and the program's search for lower electronic states, in r²SCAN, r²SCAN+rVV10 and PBEsol at 570 eV, and in HSE06 and DD-PBE0 at 510 eV. (The cutoffs are smooth, and the program's warnings quote their upper ends, 10% higher.) Another method may prefer another site, spin or path than r²SCAN's. DD-PBE0 is PBE0 with 1/ε∞ of exact exchange, here 0.48. A full shell with a wide gap was tested for a magnetic state only in r²SCAN. There is no spin–orbit coupling, and no thermal or zero-point term. A cell's highest filled and lowest empty Kohn–Sham levels are given where they lie at the guest, shifted for its images, which can put them outside the gap.", "cells": "The film is modelled by 5 periodic cells, with no surface, which were chosen from 12 for a low energy and a wide gap. Each was built from chosen groups, with no dangling bond, by Wooten, Winer and Weaire's bond switching on our own rough springs, at a chosen 2.1 g/cm³, so its chemistry is assumed, and a deposited film has more defects. The learned potential PET-MAD-S 1.6 then relaxed each, with or without a brief anneal, and kept whichever of 50 or more local disturbances lowered it, and r²SCAN+rVV10 relaxed it to zero stress. This record uses 3 of them.", "check_against_measurements": "This film and charge haven't been checked. In the method's main check, which it missed, singly charged ions' barriers in SiO₂ and As₂Se₃ were about a quarter too low. Six looser comparisons were from 56% too low to 31% too high, and four disputed or doubtful measurements were missed by factors of 2 to 9.", "known_errors": "Cells' barriers scatter by a median 21% of their mean. A missed chain leaves a barrier too high, and a missed site too low. Searched twice as hard from another seed, 11 barriers under 2.8 eV moved by a mean of 7% (37% at worst). Higher ones are usually too high: 11 moved by a mean of 12% (39% at worst), mostly downwards. The RPA, at r²SCAN's structures, differed from 113 full shells' barriers by a mean of 4%, and VASP's r²SCAN from 14 barriers by 1%. In cells four times as large, 9 barriers at charge +1 moved by a mean of 1.4%, and 3 other saddles weren't found again. Real films have rarer and deeper traps, and other defects, than a few small cells do.", "film_alone": {"atoms_in_a_cell": {"Si": 36, "F": 8, "O": 68}, "density_g_per_cm3": 2.2, "r²SCAN_permittivity_at_Γ_as_a_median_of_three_cells": {"static": 3.58, "optical": 2.07}, "gap_at_Γ_eV": {"r²SCAN": 6.57, "r²SCAN+rVV10": 6.45, "PBEsol": 5.86, "HSE06": 7.68, "DD-PBE0": 10.86}}, "definitions": "A cell's barrier is the highest top on the lowest chain of hops found that takes the guest from its lowest site to a site at least 10 Å away, and counts from the lowest site. The search, in r²SCAN, pulled the guest from the low sites in many directions, ran elastic bands between some of them, converged the saddles that mattered, and relaxed to both sides of each. The other methods were run only at the first site and r²SCAN's one or two highest tops, so they can miss their own highest. It's that atom's own barrier, with no field and no other defect. The charge is the whole cell's, and the barrier has no correction for its images. The film's strain energy is that of its atoms as they stand, with the guest taken away, over the untouched film. Its lasting change compares the last site with the first, each emptied and relaxed. Two of the film's atoms count as bonded up to 0.33 Å over their covalent radii's sum, unless both are Si, Ge, B or P and they share two or more N, O or C neighbours. A bond is listed as broken or made only if their distance also changes by over 0.5 Å, and a metal's contacts with metals, Si or Ge aren't listed.", "this_charge's_mean_energy_over_the_stablest_at_mid-gap_eV": {"r²SCAN": 0.13, "HSE06": 0.61}, "mean_barrier_eV": {"r²SCAN": 2.28, "r²SCAN+rVV10": 2.23, "PBEsol": 2.0, "HSE06": 2.35, "DD-PBE0": 2.52}, "methods_spread_percent_of_r²SCAN's": 23, "methods_agree_on_the_cells'_order": false, "rates": {"about": "log₁₀ of the rate a second of such a move, from each method's mean barrier, with an assumed prefactor of 10¹³ a second, no field, and the film and the charge unchanged. An error of 0.2 eV is 1.5 powers of ten at 400 °C.", "100 °C": {"r²SCAN": -17.8, "r²SCAN+rVV10": -17.1, "PBEsol": -14.0, "HSE06": -18.7, "DD-PBE0": -21.0, "r²SCAN's_slowest_and_fastest_cells": [-18.9, -16.3]}, "400 °C": {"r²SCAN": -4.1, "r²SCAN+rVV10": -3.7, "PBEsol": -2.0, "HSE06": -4.6, "DD-PBE0": -5.9, "r²SCAN's_slowest_and_fastest_cells": [-4.7, -3.2]}}, "by_cell": {"cell 1": {"search": "13 paths that a learned potential proposed, 235 pulls (8 of them drawing together atoms of the film that had lost a bond) and 15 bands met 111 sites and 37 converged saddles, in 10,364 force calls, of which the last 3,825 gained little or nothing.", "barrier_eV": {"r²SCAN": 2.17, "r²SCAN+rVV10": 2.12, "PBEsol": 1.76, "HSE06": 2.36, "DD-PBE0": 2.61}, "r²SCAN": {"lowest_site": {"film's_bonds_changed": {"broken": {"Si–F": 1}}, "neighbours_Å": "F 1.84, O 2.39, F 2.41, Si 2.55", "guest's_Bader_charge_e": 1.27, "cell's_moment_μB": 5.0, "guest's_Hirshfeld_moment_μB": 4.72, "highest_filled_level": {"over_the_film's_valence_edge_eV": 2.32, "share_on_the_guest": 0.44}, "lowest_empty_level": {"over_the_film's_valence_edge_eV": 5.87, "share_on_the_guest": 0.83}, "film's_strain_energy_eV": 7.1, "atoms_within_3.6_Å_of_the_guest_xyz": "F 0.15 -0.37 1.80; O 2.24 0.81 0.21; F -0.91 2.15 0.58; Si 0.06 -1.08 -2.31; O 1.12 2.35 -1.57; Si 2.55 1.77 -1.09; O -0.01 -2.69 -2.01; O -2.89 -1.83 -0.69; O 1.56 -0.97 -3.01; Si 3.28 0.28 1.39"}, "highest_top": {"distance_from_the_lowest_site_Å": 4.7, "film's_bonds_changed_since_then": {"made": {"Si–F": 1}}, "neighbours_Å": "O 2.11, O 2.33, O 2.36, Si 2.43, O 2.55", "guest's_Bader_charge_e": 0.96, "cell's_moment_μB": 5.0, "guest's_Hirshfeld_moment_μB": 4.62, "highest_filled_level": {"over_the_film's_valence_edge_eV": 4.09, "share_on_the_guest": 0.4}, "lowest_empty_level": {"over_the_film's_valence_edge_eV": 6.0, "share_on_the_guest": 0.8}, "film's_strain_energy_eV": 4.2, "atoms_within_3.6_Å_of_the_guest_xyz": "O 1.21 1.72 -0.11; O -0.27 0.97 -2.11; O -1.51 1.54 0.96; Si 2.10 0.40 1.15; O 1.08 -2.31 -0.04; Si 0.55 2.29 -1.43; O -0.79 0.09 3.05; Si 1.63 -2.30 1.52; Si -1.98 0.97 2.43; O 2.58 -1.06 1.88; O 0.31 -2.34 2.46; F 2.01 1.40 2.39; Si -1.38 3.12 0.49; O -0.69 3.24 -0.97"}, "hops": [{"top_eV": 1.84, "neighbours_at_the_top_Å": "F 2.20, F 2.31, Si 2.41, O 2.48", "next_site_eV": 0.88, "neighbours_there_Å": "O 1.92, F 2.29, O 2.38, Si 2.43", "guest_moves_Å": 2.0, "film's_largest_move_Å": 3.4}, {"top_eV": 2.17, "neighbours_at_the_top_Å": "O 2.11, O 2.33, O 2.36, Si 2.43, O 2.55", "next_site_eV": 1.34, "neighbours_there_Å": "O 2.56", "guest_moves_Å": 4.6, "film's_largest_move_Å": 3.3, "lesser_sites_passed": 2}, {"top_eV": 1.76, "neighbours_at_the_top_Å": "O 2.17, O 2.28, O 2.30, Si 2.37", "next_site_eV": 1.2, "neighbours_there_Å": "O 1.89, O 2.19, Si 2.42", "guest_moves_Å": 6.3, "film's_largest_move_Å": 1.4, "lesser_sites_passed": 3}, {"top_eV": 1.83, "neighbours_at_the_top_Å": "O 2.19, O 2.61", "next_site_eV": 1.72, "neighbours_there_Å": "O 2.36", "guest_moves_Å": 2.1, "film's_largest_move_Å": 1.3}], "film's_bonds_changed_at_the_end": {"made": {"Si–F": 1}}, "lasting_change_in_the_film_eV": -4.22}}, "cell 2": {"search": "166 pulls and 19 bands met 66 sites and 9 converged saddles, in 5,771 force calls, of which the last 3,702 gained little or nothing.", "barrier_eV": {"r²SCAN": 2.3, "r²SCAN+rVV10": 2.26, "PBEsol": 2.18, "HSE06": 2.34, "DD-PBE0": 2.45}, "r²SCAN": {"lowest_site": {"film's_bonds_changed": {"broken": {"Si–F": 1}}, "neighbours_Å": "F 1.83, O 2.40, Si 2.52", "guest's_Bader_charge_e": 1.24, "cell's_moment_μB": 5.0, "guest's_Hirshfeld_moment_μB": 4.7, "highest_filled_level": {"over_the_film's_valence_edge_eV": 2.33, "share_on_the_guest": 0.44}, "lowest_empty_level": {"over_the_film's_valence_edge_eV": 5.79, "share_on_the_guest": 0.83}, "film's_strain_energy_eV": 6.96, "atoms_within_3.6_Å_of_the_guest_xyz": "F -1.08 -0.54 1.38; O -1.87 0.58 -1.38; Si 2.32 0.04 -0.99; F 0.80 1.60 2.12; O -0.52 2.70 -0.86; O -1.52 -2.01 -1.40; Si -2.34 -0.80 -2.13; Si -1.95 2.22 -1.49; O 3.29 1.01 -0.06; O 2.56 -0.16 2.46; O 3.12 -1.40 -1.01"}, "highest_top": {"distance_from_the_lowest_site_Å": 5.5, "film's_bonds_changed_since_then": "none", "neighbours_Å": "F 1.82, O 2.17, O 2.17", "guest's_Bader_charge_e": 1.54, "cell's_moment_μB": 5.0, "guest's_Hirshfeld_moment_μB": 4.63, "lowest_empty_level": {"over_the_film's_valence_edge_eV": 5.14, "share_on_the_guest": 0.87}, "film's_strain_energy_eV": 8.85, "atoms_within_3.6_Å_of_the_guest_xyz": "F -0.83 0.59 1.52; O -1.22 -1.54 -0.91; O 1.81 1.18 -0.23; O 2.34 -1.22 -0.78; O -2.50 0.69 -1.11; O 0.18 2.18 -1.91; Si -2.31 -0.72 -1.85; Si 3.05 0.09 -0.13; Si 1.48 2.64 -1.00; O 0.21 -3.26 0.36; Si -1.04 -3.21 -0.64; O 1.50 -0.11 3.20"}, "hops": [{"top_eV": 2.3, "neighbours_at_the_top_Å": "F 1.82, O 2.17, O 2.17", "next_site_eV": 2.03, "neighbours_there_Å": "F 1.81, O 2.15, O 2.21, F 2.38", "guest_moves_Å": 8.3, "film's_largest_move_Å": 5.6, "lesser_sites_passed": 3}, {"top_eV": 2.24, "neighbours_at_the_top_Å": "F 1.80, O 2.04, F 2.12", "next_site_eV": 0.0, "neighbours_there_Å": "F 1.83, O 2.40, Si 2.52", "guest_moves_Å": 4.7, "film's_largest_move_Å": 5.6, "lesser_sites_passed": 1}], "film's_bonds_changed_at_the_end": "none", "lasting_change_in_the_film_eV": 0.0}}, "cell 3": {"search": "10 paths that a learned potential proposed, 246 pulls (18 of them drawing together atoms of the film that had lost a bond) and 15 bands met 93 sites and 23 converged saddles, in 10,819 force calls, of which the last 3,868 gained little or nothing.", "barrier_eV": {"r²SCAN": 2.36, "r²SCAN+rVV10": 2.32, "PBEsol": 2.07, "HSE06": 2.35, "DD-PBE0": 2.48}, "r²SCAN": {"lowest_site": {"film's_bonds_changed": {"broken": {"Si–O": 2}, "made": {"Si–Si": 1}}, "neighbours_Å": "O 1.86, O 1.88, O 2.43", "cell's_moment_μB": 5.0, "guest's_Hirshfeld_moment_μB": 4.63, "highest_filled_level": {"over_the_film's_valence_edge_eV": 1.89, "share_on_the_guest": 0.57}, "lowest_empty_level": {"over_the_film's_valence_edge_eV": 5.62, "share_on_the_guest": 0.8}, "film's_strain_energy_eV": 8.77, "atoms_within_3.6_Å_of_the_guest_xyz": "O 0.90 -0.24 -1.62; O -0.69 1.12 1.35; O 0.85 -1.43 1.77; O -2.66 0.51 -1.40; Si -0.31 2.63 1.58; Si 2.37 0.08 -2.12; O 0.72 3.11 0.42; O 1.70 -2.77 -0.24; O 3.35 0.34 -0.84; Si 0.53 -0.92 3.31; Si 1.78 -2.73 1.37"}, "highest_top": {"distance_from_the_lowest_site_Å": 1.4, "film's_bonds_changed_since_then": {"made": {"Si–O": 1}}, "neighbours_Å": "O 1.81, O 2.04", "guest's_Bader_charge_e": 1.53, "cell's_moment_μB": 5.0, "guest's_Hirshfeld_moment_μB": 4.68, "lowest_empty_level": {"over_the_film's_valence_edge_eV": 4.3, "share_on_the_guest": 0.62}, "film's_strain_energy_eV": 9.09, "atoms_within_3.6_Å_of_the_guest_xyz": "O -0.08 1.80 0.10; O 1.45 -0.95 1.06; O 0.07 0.29 2.80; Si 1.58 -0.19 2.58; O 2.02 -2.21 -1.05; O -1.97 1.14 -2.36; Si 0.54 3.22 0.47; Si 2.38 -2.23 0.52; O -1.90 -1.48 -2.67"}, "hops": [{"top_eV": 2.36, "neighbours_at_the_top_Å": "O 1.81, O 2.04", "next_site_eV": 1.1, "neighbours_there_Å": "O 1.87, O 2.05, O 2.10, F 2.23", "guest_moves_Å": 3.2, "film's_largest_move_Å": 1.6, "lesser_sites_passed": 1}, {"top_eV": 2.2, "top_is": "the highest point of a pull or a band, as no saddle converged", "neighbours_at_the_top_Å": "O 1.90, O 1.91, F 2.20, O 2.25", "next_site_eV": 0.94, "neighbours_there_Å": "O 1.88, Si 2.47", "guest_moves_Å": 2.4, "film's_largest_move_Å": 2.3, "lesser_sites_passed": 3}, {"top_eV": 1.97, "neighbours_at_the_top_Å": "O 2.19", "next_site_eV": 1.32, "neighbours_there_Å": "none (the nearest is O at 3.09)", "guest_moves_Å": 2.0, "film's_largest_move_Å": 2.3}, {"top_eV": 1.76, "neighbours_at_the_top_Å": "F 2.34", "next_site_eV": 1.48, "neighbours_there_Å": "none (the nearest is F at 2.70)", "guest_moves_Å": 5.6, "film's_largest_move_Å": 0.3}, {"top_eV": 2.05, "neighbours_at_the_top_Å": "O 2.31, O 2.38, Si 2.57", "next_site_eV": 0.66, "neighbours_there_Å": "O 1.91, O 2.23, Si 2.46, O 2.58", "guest_moves_Å": 4.3, "film's_largest_move_Å": 2.0}], "film's_bonds_changed_at_the_end": {"broken": {"Si–Si": 1, "Si–O": 1}, "made": {"Si–O": 2}}, "lasting_change_in_the_film_eV": -2.71}}}, "doubts": ["Some of these results are doubtful; see the notes after them."], "notes_on_the_results": {"doubts": ["At the highest top in cell 2, in r²SCAN, r²SCAN+rVV10, PBEsol and HSE06, an electron lies in the film, away from the guest."]}, "run_times": ["further relaxations at one charge, in r²SCAN at the searches' cutoff, in our DFT code, 3 runs (113 atoms): 130 to 168 s each on one H100.", "a stretch of the search for hops, in r²SCAN at the searches' cutoff, in our DFT code, 5 runs (113 atoms): 729 to 1,616 s each on one H100.", "searches for saddles and their ends with a learned potential, and not DFT, 4 runs (113 atoms): 241 to 348 s each on one shared H100.", "saddles from proposed paths, in r²SCAN at the searches' cutoff, in our DFT code, 2 runs (113 atoms): 414 to 532 s each on one H100.", "bands that could complete a lower chain, in r²SCAN at the searches' cutoff, in our DFT code, 2 runs (113 atoms): 71 to 75 s each on one H100.", "single points in r²SCAN, with the search for lower states, in our DFT code, 11 runs (112 to 113 atoms): 53 to 1,327 s each on 8 vCPUs (AMD EPYC 9755, Intel Xeon 6975P-C).", "single points in r²SCAN, then r²SCAN+rVV10, then PBEsol, with the search for lower states, in our DFT code, 8 runs (113 atoms): 195 to 738 s each on 8 vCPUs (AMD EPYC 9755, Intel Xeon 6975P-C, Intel Xeon Platinum 8488C).", "single points in HSE06, then DD-PBE0, with the search for lower states, in our DFT code, 8 runs (113 atoms): 29 to 40 s each on one H100.", "relaxations of the film with the guest taken out, in r²SCAN at the searches' cutoff, in our DFT code, 3 runs (112 atoms): 289 to 572 s each on 4 vCPUs (AMD EPYC 9755)."]}